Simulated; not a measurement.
{"formula": "Mg4Pd3Au", "space_group": "R-3m", "property": "surface energy and work function", "of": {"face": "(1 0 -1 1)", "terminations": ["Au, with Mg at 0.49 Å beneath it as cut", "Mg, with Pd at 0.47 Å, Mg at 0.96 Å, Pd at 1.43 Å, Mg at 1.91 Å and Pd at 2.39 Å beneath it as cut"]}, "method": {"name": "r²SCAN on a slab", "program": "dft", "known_error": "In our r²SCAN tests, work functions were 0.2 eV too low on average and up to 0.7 (37 faces of 16 crystals), and five elements' mean surface energies within 21% of measurement; compounds' are untested."}, "notes": ["The surface stress is rough: in our test on one face of a metal, it went from 0.8 to 1.9 N/m with the mesh and the thickness.", "The cut breaks 23.8 Mg–Pd (2.75 to 2.77 Å), 14.9 Mg–Mg (3.14 to 3.23 Å), 11.9 Mg–Au (2.77 to 2.79 Å), 8.9 Pd–Au (3.19 Å) and 5.9 Pd–Pd (3.18 Å) bonds per nm², for the two new faces together.", "The slab's two sides differ, so its energy and stress are their means, and any pair of numbers is in the order of the terminations.", "The slab is bare and stoichiometric. A learned potential (PET-OMat) chose its cut and starting positions, from which r²SCAN relaxed it, with its middle held. A reconstruction may have been missed, and no other thickness was tried.", "The values leave out spin–orbit coupling."], "structure": {"cell": {"a": 4.502, "c": 22.066}, "sites": [["Mg", "6c", 0, 0, 0.1232], ["Mg", "6c", 0, 0, 0.3734], ["Pd", "3a", 0, 0, 0], ["Pd", "6c", 0, 0, 0.2503], ["Au", "3b", 0, 0, 0.5]], "relaxed_in": "r²SCAN", "starting_structure": "a calculated one from the Alexandria database", "slab": {"atoms": 24, "thickness_A": 11.5, "surface_cell": {"a": 4.5, "b": 7.8, "gamma": 106.8}}}, "values": {"mean_surface_energy_J_per_m2": 1.36, "work_function_eV": [4.09, 3.5], "mean_tensile_surface_stress_averaged_over_directions_N_per_m": 1.1, "outer_atoms_move_out_from_slab_middle_A": [{"Au": -0.16}, {"Mg": -0.14}]}, "ground_state": {"method": "r²SCAN", "program": "dft", "energy_above_hull_meV_per_atom": 4, "magnetic_order": "none"}, "notes_on_the_results": {"notes": ["Another cut of this face gives 1.34 J/m²."]}, "run_times": {"this_property": ["The learned potential PET-OMat, first guess at the structure, which DFT may not use (8 atoms): 9 s on 4 vCPUs (AMD EPYC).", "The learned potential PET-OMat, screening and relaxations of candidate slabs, 3 runs (at most 112 atoms): from 23 s (1 face) to 2.0 min (15 faces) on 16 vCPUs, summing to 3.3 min.", "r²SCAN relaxation in a fixed cell, 5 runs (cell with vacuum): from 11 s (16 atoms, 64 k-points, 4 steps) to 43 s (48 atoms, 20 k-points, 4 steps) on 16 vCPUs, summing to 2.3 min.", "r²SCAN single point, 7 runs: from 26 s (32 atoms, 84 k-points, cell with vacuum) to 3.5 min (48 atoms, 42 k-points, cell with vacuum) on 16 vCPUs, summing to 11 min.", "r²SCAN single point, 3 runs: from 27 s (16 atoms, 144 k-points, cell with vacuum) to 58 s (8 atoms, 1,428 k-points) on 4 vCPUs (AMD EPYC), summing to 2.0 min.", "Together these used 4.6 vCPU-hours.", "These runs were for 5 cuts of its faces together."]}}